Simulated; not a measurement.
{"formula": "SiP2O7", "space_group": "P6_3/m", "property": "doping limits", "method": {"name": "r²SCAN supercells of the charged native defects, at one k-point, corrected for their size, and set against HSE06's band edges", "program": "VASP 6.6.1, with our DFT code for the band edges and the permittivity, and pydefect 0.10.1 for the correction", "known_error": "Where two crystals' limits differed by 0.75 eV or more, the one with the lower value had reached the higher measured carrier density in 26 of 26 p-type pairs, mostly against three oxides, and 36 of 47 n-type ones, and in wide gaps the limits can be too hopeful by 0.7 eV or more."}, "notes": ["The limits are from vacancies of Si, P and O; interstitial Si, P and O; the antisites O on Si, O on P, Si on O, P on O, P on Si and Si on P. Net charges are in brackets, with any spin. With its electrons paired, each is taken at its usual charges, or, if it has none, at growing charges of both signs, up to one that is too great for it, and beyond 4 only as far as its ions' full charges lead. Unpaired electrons are tried where one of those states has a level for them. A listed state needn't be the defect's stable one anywhere in the gap, and at a high charge may include carriers that the host traps beside it. The supercell has 80 atoms, and its images lie 9.4 Å apart. There, at one mean-value k-point, away from Γ, VASP relaxed 110 defect structures with PBEsol, and then, with r²SCAN, each defect's best at each charge that it held. A relaxation stops, often at its first step in the second functional, once it is predicted to gain under 4 meV more in the first or 8 meV in the second, and that gain is counted. One that runs out of steps may have up to 50 meV left. The size correction (after Kumagai and Oba) uses a static permittivity of 5.6 to 6.1 by axis.", "A limit is the Fermi level at which the first of these native defects costs nothing, and says nothing of whether a dopant dissolves or is shallow.", "The remaining notes are on the crystal's structure and ground state.", "A real form can lie above another if it is made at high pressure or temperature. DFT can also misrank two forms, as r²SCAN puts rutile above anatase, and hcp Co above bcc.", "The gap in r²SCAN is typically 20 to 30% too narrow, by our tests."], "caution": "Some of these results are doubtful; see the notes after them.", "values": {"host_band_gap_eV": 8.19, "p_type_limit_above_valence_band_eV": 1.17, "n_type_limit_below_conduction_band_eV": null, "growth_for_these_limits": "the best for each doping", "are_only_lower_bounds": true}, "structure": {"cell": {"a": 4.718, "c": 12.032}, "sites": [["Si", "2b", 0, 0, 0], ["P", "4f", "1/3", "2/3", 0.12], ["O", "2c", "1/3", "2/3", 0.25], ["O", "12i", 0.0637, 0.3298, 0.086]], "relaxed_in": "r²SCAN", "starting_structure": "a measured one from the Crystallography Open Database"}, "ground_state": {"method": "r²SCAN", "program": "our DFT code", "energy_above_hull_meV_per_atom": 6, "magnetic_order": "none"}, "notes_on_the_results": {"notes": ["Aligned by the mean electrostatic potential, HSE06's valence-band top lies 0.90 eV below r²SCAN's, and its conduction-band bottom 0.32 eV above r²SCAN's, whose gap is 6.96 eV with the supercell's settings. The chemical potentials are bounded by the crystal's competing phases, calculated in our DFT code with r²SCAN at 0 K, and by O₂ at 1000 K and 1 bar, with free energies from CODATA and the NIST-JANAF tables. Any lower form of its own formula is ignored.", "p-type limit: 1.17 eV, counted from the valence-band top into the gap. With the Fermi level there, P on Si (+) costs nothing. This is in the growth that favours p-type doping most, with chemical potentials, counted from the elements at 0 K, of −7.14 eV for Si, −5.09 eV for P and −1.10 eV for O, in equilibrium with O₂ gas at 1000 K and 1 bar and solid Si₅O(PO₄)₆ from the Materials Project.", "In that growth, with the Fermi level at the valence-band top, the formation energies, in the order in which the donors would pin it, are −1.17 eV for P on Si (+), −0.51 eV for the O vacancy (2+), 0.50 eV for interstitial Si (4+), 1.00 eV for interstitial P (3+), 2.65 eV for P on O (5+), 4.28 eV for Si on O (5+, spin 1/2), 2.96 eV for interstitial Si (3+, spin 1/2), 3.17 eV for P on O (3+), 4.25 eV for Si on O (4+), 4.29 eV for P on O (4+, spin 1/2), 1.08 eV for the O vacancy (+, spin 1/2), 4.52 eV for Si on O (3+, spin 1/2), 3.03 eV for interstitial P (2+, spin 1/2), 5.01 eV for P on O (2+, spin 1/2), 8.62 eV for O on P (3+), 6.04 eV for Si on O (2+), 6.33 eV for O on P (2+, spin 1/2), 12.25 eV for O on Si (2+), 7.65 eV for P on O (+), 8.93 eV for O on P (+, spin 1), 10.48 eV for O on Si (+, spin 1/2) and 10.62 eV for Si on O (+, spin 1/2). Where a defect costs more at a greater charge, by these energies it never takes that charge with the Fermi level in the gap. For a lower form of Si on O (4+), Si on O (6+) and a lower form of P on O (5+) there is only a rough estimate from PBEsol, by which each would pin the Fermi level later. P on Si (+) has 6 O at 1.71 Å, where Si had 6 O at 1.77 Å.", "n-type limit: not settled, since the atoms didn't settle around one form of O on Si (4−) and the whole cell rearranged around the P vacancy (5−), which might pin first. The structures that did settle put it at 1.58 eV or more, counted from the conduction-band bottom into the gap. With the Fermi level at that value, interstitial O (2−) and Si on P (−) cost nothing. This is with chemical potentials, counted from the elements at 0 K, of −3.94 eV for Si, 0.00 eV for P and −3.01 eV for O, in equilibrium with elemental P.", "In that growth, with the Fermi level at the conduction-band bottom, the formation energies, in the order in which the acceptors would pin it, are −3.16 eV for interstitial O (2−), −1.58 eV for Si on P (−), −5.81 eV for the Si vacancy (4−), −2.24 eV for the Si vacancy (3−, spin 1/2), −2.19 eV for P on O (3−), −0.76 eV for P on O (2−, spin 1/2), −0.90 eV for O on Si (4−), 0.42 eV for P on O (−), 2.06 eV for O on Si (3−, spin 1/2), 1.47 eV for interstitial O (−, spin 1/2), 5.45 eV for O on Si (2−), 7.21 eV for O on P (2−, spin 1/2) and 10.52 eV for O on Si (−, spin 1/2). For O on Si (6−), O on Si (5−), O on P (−), O on P (3−), O on P (5−), O on P (7−), O on P (4−), Si on O (2−), Si on O (4−) and a lower form of P on O (−) there is only a rough estimate from PBEsol, by which each would pin the Fermi level later. Interstitial O (2−) has 2 P at 1.70 Å, and one O atom has moved 1.0 Å away from it.", "HSE06 often falls short in a gap this wide. DD-RSH-CAM, a hybrid whose exact exchange follows the crystal's screening in r²SCAN, puts the band edges 11.2 eV apart, by our DFT code and without spin–orbit coupling. In oxides that is often 0.5 eV or more too wide. With its edges in place of HSE06's, the same defects would give a p-type limit of 3.23 eV. That can't be trusted across so large a difference, but the limits from HSE06 are probably too hopeful.", "Interstitial P (5+), interstitial P (4+), O on Si (4+), O on Si (3+), P on O (7+) and P on O (6+) are left out, since each doesn't hold that charge here, and takes electrons from the valence band or from distant atoms. Whether a defect holds a charge was tested only in PBEsol or r²SCAN, so a state that is left out might be held with the Fermi level between r²SCAN's band edge and HSE06's. One of the runs for each of O on P (−) and O on P (5−) gave no usable energy, so a cheaper form may have been missed. A hole or an electron in a wide orbital that is made of a band's own states is taken to move with that band's edge from r²SCAN to HSE06. The formation energies above include that change, which is 1.80 eV for O on Si (2+) and 1.80 eV for O on P (3+).", "The remaining notes are on the crystal's structure and ground state.", "The crystal's relaxation began in space group P6_3 with 20 atoms in the primitive cell, and ended within 0.03 Å of the higher symmetry of space group P6_3/m.", "The crystal lies 6 meV per atom above another structure of this formula, a measured one (COD 8103663) in space group P2_1/c."]}, "run_times": {"this_property": ["Our DFT code, r²SCAN single point (20 atoms, 50 k-points): 8 s on 4 vCPUs (AMD EPYC).", "Our DFT code, HSE06 single point with band energies (20 atoms, 32 k-points, bands at 1 k-point): 27 s on 16 vCPUs (AMD EPYC).", "Our DFT code, r²SCAN single point with band energies (20 atoms, 108 k-points, bands at 4 k-points): 10 s on 4 vCPUs (AMD EPYC).", "Our DFT code, r²SCAN DFPT Γ-point phonons, permittivity and Born charges with their ground state (20 atoms, 50 k-points, further k-points of its own for the field's response): 24 s on 16 vCPUs (AMD EPYC).", "pydefect, finite-size charge corrections, 146 runs: 2 to 4 s each on 4 vCPUs, summing to 6.3 min.", "Our DFT code, r²SCAN DFPT permittivity and Born charges with their ground state (20 atoms, 50 k-points, further k-points of its own for the field's response): 9 s on 16 vCPUs (AMD EPYC).", "Our DFT code, RPA@r²SCAN dielectric matrix at one q-point with its ground state (20 atoms, 4 k-points, 968 empty bands, 150 eV screening cutoff): 18 s on 16 vCPUs (AMD EPYC).", "Our DFT code, DD-RSH-CAM single point (20 atoms, 32 k-points): 22 s on 16 vCPUs (AMD EPYC).", "Our DFT code, DD-RSH-CAM's screened stand-in single point with band energies (20 atoms, 32 k-points, bands at 1 k-point): 36 s on 16 vCPUs (AMD EPYC).", "Its runs, timed or not, include those on the perfect crystal, and any on an element, but not those behind its hull of competing phases."]}}